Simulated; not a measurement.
{"formula": "PrTeCl", "space_group": "P4/nmm", "property": "Seebeck coefficient against doping and temperature", "of": {"carriers": "holes"}, "method": {"name": "Boltzmann equation at a constant relaxation time, on HSE06's bands without spin–orbit coupling, as our own script fitted them to its levels and r²SCAN's", "program": "Our DFT code and BoltzTraP2 26.3.1", "known_error": "In our tests on 16 doped crystals with gaps under 1 eV in r²SCAN, it missed 66 measured coefficients by 20 μV/K in the median, and nine in ten by under 70. Those tests were with spin–orbit coupling. Our checks add no k-points between the lines that a note describes, so a value can occasionally be off by several times what they show, above all where many bands cross near an edge, as in a supercell."}, "notes": ["Each mass is that of one parabolic band with as many holes and the same conductivity or Seebeck coefficient. Those are of the holes alone, and count the undoped crystal's own among them.", "The values without an axis are for grains of all orientations side by side.", "While one sign of carrier conducts, the coefficient depends on how the relaxation time changes with energy, and not on its length. The second set of values has scattering in proportion to the density of states, which in doped crystals missed measurements by more, nearly always falling short, and sometimes had the wrong sign.", "The highest power factor is sought among the dopings of 10¹⁷ to 10²¹ per cm³ that give the coefficient the carriers' own sign, and leave the Fermi level within 0.5 eV of the gap.", "Doping only moves the Fermi level in the static crystal's bands, which is crude at 10²¹ per cm³. Phonon drag and polarons are left out, and whether the crystal can be so doped or so heated isn't calculated.", "The remaining notes are on the crystal's structure and ground state.", "Pr is calculated as trivalent, with its 4f electrons held in the core, so their moment and levels are left out. Its PAW file is pslibrary's, regenerated with an added f projector that was set by agreement with VASP.", "With spin–orbit coupling a gap in r²SCAN+rVV10 is usually too narrow, so it needn't be nearer the real one than the gap without.", "The ground state's values with spin–orbit coupling are our DFT code's without it, plus the changes that VASP finds in r²SCAN, since our DFT code can't add it with our PAW files that hold 4f electrons in the core."], "caution": "Some of these results are doubtful; see the notes after them.", "structure": {"origin_choice": 2, "cell": {"a": 4.484, "c": 8.239}, "sites": [["Pr", "2c", 0.25, 0.25, 0.2397], ["Te", "2c", 0.25, 0.25, 0.6363], ["Cl", "2a", 0.75, 0.25, 0]], "relaxed_in": "r²SCAN+rVV10", "starting_structure": "a calculated one from the Materials Project"}, "values": {"net_doping_per_cm3": [1e+18, 1e+19, 1e+20, 1e+21], "seebeck_coefficient_microvolt_per_K": {"300 K": [505, 309, 133, 28], "600 K": [589, 392, 199, 67], "900 K": [618, 446, 253, 106]}, "seebeck_coefficient_with_scattering_by_density_of_states_microvolt_per_K": {"300 K": [455, 261, 96, -44], "600 K": [540, 343, 154, -16], "900 K": [474, 387, 193, 21]}, "seebeck_coefficient_by_axis_microvolt_per_K": {"a": {"300 K": [506, 310, 134, 22], "600 K": [589, 391, 199, 62], "900 K": [618, 444, 250, 102]}, "c": {"300 K": [490, 294, 113, null], "600 K": [592, 395, 212, 133], "900 K": [606, 484, 298, 155]}}, "conductivity_over_relaxation_time_1e18_per_ohm_m_s": {"300 K": [0.07, 0.7, 6.8, 37], "600 K": [0.064, 0.63, 6.1, 37], "900 K": [0.055, 0.53, 5.1, 35]}, "conductivity_over_relaxation_time_by_axis_1e18_per_ohm_m_s": {"a": {"300 K": [0.099, 0.99, 9.8, 52], "600 K": [0.091, 0.91, 8.7, 51], "900 K": [0.078, 0.75, 7.2, 48]}, "c": {"300 K": [0.011, 0.11, 0.95, null], "600 K": [0.0089, 0.089, 0.83, 8.3], "900 K": [0.0088, 0.083, 0.81, 8.2]}}, "undoped_seebeck_coefficient_microvolt_per_K": {"600 K": -36, "900 K": -65}, "undoped_seebeck_coefficient_with_scattering_by_density_of_states_microvolt_per_K": {"600 K": -648, "900 K": -475}, "undoped_seebeck_coefficient_by_axis_microvolt_per_K": {"a": {"600 K": 28, "900 K": -24}, "c": {"600 K": -569, "900 K": -394}}, "undoped_conductivity_over_relaxation_time_1e18_per_ohm_m_s": {"600 K": 0.00031, "900 K": 0.014}, "undoped_conductivity_over_relaxation_time_by_axis_1e18_per_ohm_m_s": {"a": {"600 K": 0.00041, "900 K": 0.019}, "c": {"600 K": 9.8e-05, "900 K": 0.0048}}, "undoped_carriers_of_each_sign_per_cm3": {"600 K": 2200000000000000.0, "900 K": 1.1e+17}, "fermi_level_below_the_valence_band_top_eV": {"300 K": [-0.09, -0.02, 0.06, 0.28], "600 K": [-0.23, -0.11, 0.03, 0.26], "900 K": [-0.4, -0.22, -0.03, 0.23]}, "conductivity_mass_in_electron_masses": {"300 K": [0.4, 0.4, 0.41, 0.76], "600 K": [0.44, 0.45, 0.46, 0.77], "900 K": [0.53, 0.53, 0.55, 0.81]}, "seebeck_mass_in_electron_masses": {"300 K": [1.1, 1.1, 1.1, 0.93], "600 K": [1.1, 1.0, 1.0, 1.2], "900 K": [1.1, 1.1, 1.1, 1.3]}, "highest_power_factor_over_relaxation_time_1e10_W_per_m_K2_s": {"300 K": 12, "600 K": 25, "900 K": 40}, "doping_at_that_power_factor_per_cm3": {"300 K": 9e+19, "600 K": 2e+20, "900 K": 4e+20}, "seebeck_coefficient_at_that_power_factor_microvolt_per_K": {"300 K": 139, "600 K": 166, "900 K": 158}, "gap_of_these_bands_eV": 1.01}, "ground_state": {"method": "r²SCAN+rVV10", "program": "our DFT code", "energy_above_hull_meV_per_atom": 0, "magnetic_order_without_4f_moments": "none"}, "notes_on_the_results": {"notes": ["The bands are r²SCAN's, corrected by a fit to HSE06's own levels at 60 k-points. Near the edges the fit misses a point that is left out of it by about 3 meV, on average.", "The bands have a gap of 1.01 eV, against a gap of 0.76 eV in r²SCAN. The 4f electrons of Pr are held in the core. That leaves out their moments, which would scatter the carriers, and their levels, which may lie in the gap and trap them.", "Within 0.3 eV of their top, the valence bands have maxima at Γ (one valley, shared by 2 bands) and at a point near k = (0.07, 0, 0) (one valley, 0.28 eV lower). Here k is in the reciprocal axes of the conventional cell. Valleys with a barrier of under 15 meV between them count as one. Where two bands cross, the interpolation can make the crossing look like a valley.", "These bands leave out spin–orbit coupling, which our DFT code can't give with the PAW files that we made to hold 4f in the core. It would change the coefficient wherever it splits or moves a band's edge, and may well split the holes', which several bands share. In VASP's r²SCAN, the bands have a gap of 0.45 eV with it, and a gap of 0.75 eV without.", "The sums count the calculated bands' states within 1.2 eV of the band edges, with BoltzTraP2's limit on the Fermi function's argument (fd._FD_XMAX) set to 60. For the second set, our script finds the mean squared velocity at each energy in bins of 0.005 meV, on up to eight randomly shifted k-meshes.", "BoltzTraP2 interpolated the bands from 332 k-points that symmetry leaves distinct, and misses further points near the edges by about 2 meV. The crystal's lattice planes lie up to 8.2 Å apart, so each k-point near a band edge was put on a line of 12 across the zone, at right angles to those planes. As a check, the sums were repeated with lines of half as many, and with a Fourier series that is smoother from one line to the next, each time with other random shifts. That changes the given tables of Seebeck coefficients and conductivities by 4% or less, with a coefficient's size taken as at least 86 μV/K and at most 500. Any that it changes by over 5%, or doesn't give, is null, as is an axis's coefficient wherever its conductivity is. So is any mass or power factor that rests on one, or itself changes by over 10%, or whose best doping isn't settled.", "The undoped crystal's own electrons and holes change the coefficient by 10 μV/K or more up to 10¹⁸ per cm³ at 900 K, and the second set's often at heavier doping and lower temperature too. Those values hang on the gap, and on giving electrons and holes the same relaxation time.", "The undoped values hang on the gap, and the coefficient above all on the assumption that electrons and holes have the same relaxation time. At 600 K they hold only for a perfect crystal, since a real one's defects can outnumber so few carriers. At 300 K so few carriers cross the gap that they aren't given.", "The remaining notes are on the crystal's structure and ground state.", "The ground state's band edges weren't searched for again with spin–orbit coupling, so its gap with that may be too wide.", "At its size, the gap in r²SCAN+rVV10 is typically 20 to 40% too narrow, by our tests, and can be under half the real one."]}, "run_times": {"this_property": ["Our DFT code, r²SCAN single point, 2 runs (6 atoms): 7 s (75 k-points) and 7 s (216 k-points) on 4 vCPUs (AMD EPYC).", "Our DFT code, r²SCAN single point with band energies, 9 runs (6 atoms, 128 k-points): from 6 s (bands at 3 k-points) to 12 s (bands at 91 k-points) on 4 vCPUs (AMD EPYC), summing to 75 s.", "Gaussian-process model of a hybrid's correction to the bands, 3 runs: 1 to 2 s each on 4 vCPUs (Intel Xeon), summing to 5 s.", "Our DFT code, HSE06 single point with band energies, 2 runs (6 atoms, 75 k-points, light settings): 2.9 min (bands at 20 k-points) and 3.0 min (bands at 28 k-points) on 16 vCPUs (AMD EPYC).", "Our DFT code, r²SCAN single point with band energies (6 atoms, 128 k-points, bands at 201 k-points): 22 s on 16 vCPUs (Intel Xeon).", "BoltzTraP2, band interpolation and Boltzmann transport, 3 runs (6 atoms, 4 bands): from 15 s to 26 s (both of those: 332 irreducible k-points) on 4 vCPUs (Intel Xeon), summing to 59 s.", "BoltzTraP2, band interpolation and search for valleys (6 atoms, 4 bands, 137 irreducible k-points): 9 s on 4 vCPUs (Intel Xeon).", "Together these used 1.8 vCPU-hours."]}}